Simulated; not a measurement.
{"material": "amorphous B₀.₆Nb₀.₄O₁.₉ on InGaSb₂", "family": "amorphous insulators on silicon, germanium and other cubic channels", "design": {"channel": "InGaSb2", "host": "B", "guest": "Nb", "share": 0.4, "nitrogen": 0}, "what": "one cell of amorphous B₀.₆Nb₀.₄O₁.₉", "formula": "Nb16B24O76", "method": "Quenched from the melt with the learned potential PET-MAD, which also gave the vibrations, and relaxed with its cell in r²SCAN (our DFT code). The gap with vibrations is from one snapshot, so its difference from the gap at rest is noisy. A gap is at Γ. It passes over one filled level for every 20 anions, and up to as many empty ones that are spread over fewer than ten atoms. The optical permittivity is from r²SCAN in VASP.", "check_against_measurements": {"summary": "This method failed its check, against internal photoemission from one group on 12 channels and photoemission from seven groups on silicon. Between channels, a change in the insulator's conduction edge over the channel's valence edge was 0.68 eV off (root mean square), where 0.5 was allowed and predicting no change gives 0.70. A change of insulator was 0.69 eV off for electrons, against 0.64, and 0.87 for holes, against 0.92. Without silica, both were about twice as far off as predicting no change. Against internal photoemission, the conduction edges of insulators other than silica lay 0.5 eV too low on silicon, on average, and 0.5 eV too high on germanium. Barriers for holes were 0.7 eV too high on average, and Al₂O₃'s and HfO₂'s on silicon 0.9 to 2.3 eV too high. Nine of the alloy channels weren't compared, SiGe among them. The channel's gap, which the barrier for electrons subtracts, is unchecked, as are the density, the permittivity and the bonds.", "properties": {}}, "caveats": ["By our own rule, a cell is partly crystallised if its cations' strongest Bragg peak is over half a perfect crystal's. Glassy ones have 0.15 to 0.4 of it, and some lie between.", "The hybrid's gaps of these glasses can miss those of real films by about 2 eV either way. Silica's is 9.9 eV against a measured 8.9 (Afanas'ev and Stesmans, 2000)."], "quench_ps": 14.1, "partly_crystallised": false, "density_g_cm3": 2.881, "optical_permittivity_zz": 3.229, "gap_ev": {"r2scan": 3.459, "hse06": 4.576, "dielectric_dependent_pbe0": 5.912, "dielectric_dependent_pbe0_with_vibrations": 5.657}, "cations": {"B": {"anions_around": 3.042, "median_bond_angstrom": 1.371}, "Nb": {"anions_around": 5.562, "median_bond_angstrom": 1.96}}, "largest_force_left_ev_angstrom": 0.95, "structure_from_learned_potential": {"lattice_angstrom": [[12.079, 0.0, 0.0], [0.0, 12.079, 0.0], [0.0, 0.0, 12.079]], "sites_fractional": [["B", 0.063, 0.6291, 0.8252], ["O", 0.4031, 0.042, 0.6747], ["O", 0.5274, 0.463, 0.811], ["O", 0.7979, 0.4283, 0.1673], ["O", 0.8236, 0.6056, 0.3238], ["O", 0.4129, 0.0273, 0.2346], ["B", 0.5176, 0.4641, 0.3291], ["B", 0.0835, 0.2547, 0.1555], ["O", 0.4909, 0.5458, 0.2542], ["Nb", 0.4802, 0.142, 0.8125], ["O", 0.0649, 0.4208, 0.9774], ["O", 0.5844, 0.9121, 0.0267], ["Nb", 0.0879, 0.5427, 0.0741], ["Nb", 0.7125, 0.5194, 0.6146], ["O", 0.3673, 0.569, 0.8687], ["O", 0.9142, 0.5885, 0.0307], ["O", 0.0539, 0.1742, 0.6308], ["Nb", 0.2917, 0.9148, 0.6588], ["O", 0.0418, 0.2127, 0.2534], ["O", 0.7806, 0.2936, 0.4416], ["B", 0.778, 0.0585, 0.4484], ["B", 0.7739, 0.3005, 0.7452], ["O", 0.0279, 0.8387, 0.3729], ["O", 0.8216, 0.5551, 0.5106], ["B", 0.3595, 0.7804, 0.0539], ["B", 0.065, 0.3079, 0.9736], ["O", 0.4407, 0.4449, 0.4109], ["O", 0.8575, 0.124, 0.508], ["O", 0.4485, 0.0224, 0.9289], ["O", 0.4103, 0.6941, 0.1004], ["O", 0.7421, 0.605, 0.7333], ["O", 0.1454, 0.6509, 0.7496], ["O", 0.0476, 0.0774, 0.3938], ["O", 0.9899, 0.9578, 0.6087], ["Nb", 0.1838, 0.1049, 0.8717], ["Nb", 0.8197, 0.6169, 0.888], ["O", 0.2688, 0.7665, 0.988], ["O", 0.2146, 0.0583, 0.0183], ["O", 0.2385, 0.8062, 0.5525], ["B", 0.8666, 0.2414, 0.4841], ["B", 0.8615, 0.8686, 0.132], ["O", 0.7124, 0.2999, 0.8377], ["Nb", 0.9369, 0.092, 0.7098], ["O", 0.5127, 0.1933, 0.2852], ["O", 0.7166, 0.5034, 0.9312], ["O", 0.1145, 0.2504, 0.8927], ["Nb", 0.4065, 0.5316, 0.1242], ["B", 0.7176, 0.0202, 0.8184], ["O", 0.7785, 0.7499, 0.9136], ["O", 0.2392, 0.5394, 0.086], ["B", 0.4336, 0.1404, 0.2334], ["B", 0.4319, 0.5127, 0.7894], ["Nb", 0.4015, 0.5346, 0.5311], ["Nb", 0.9743, 0.9593, 0.4605], ["O", 0.0183, 0.254, 0.0648], ["B", 0.8754, 0.559, 0.4097], ["O", 0.7514, 0.3772, 0.6634], ["O", 0.1911, 0.8827, 0.1854], ["Nb", 0.8142, 0.5868, 0.1646], ["B", 0.1794, 0.4053, 0.475], ["B", 0.3, 0.2934, 0.1657], ["O", 0.6634, 0.3283, 0.0657], ["B", 0.051, 0.4723, 0.328], ["O", 0.0858, 0.6844, 0.1687], ["O", 0.9644, 0.2926, 0.5019], ["O", 0.3506, 0.1884, 0.1648], ["O", 0.3771, 0.6786, 0.4817], ["O", 0.6889, 0.6362, 0.1235], ["O", 0.7323, 0.2512, 0.2281], ["O", 0.3939, 0.1792, 0.5288], ["O", 0.3594, 0.3849, 0.1791], ["O", 0.1525, 0.319, 0.5431], ["O", 0.2593, 0.0332, 0.5508], ["O", 0.686, 0.0957, 0.4061], ["O", 0.3927, 0.893, 0.0657], ["O", 0.6115, 0.4062, 0.3244], ["Nb", 0.2632, 0.6837, 0.8542], ["O", 0.5685, 0.5421, 0.5636], ["O", 0.8845, 0.7656, 0.177], ["Nb", 0.6447, 0.2514, 0.362], ["Nb", 0.6137, 0.3856, 0.9299], ["O", 0.2067, 0.976, 0.7793], ["O", 0.958, 0.6068, 0.8028], ["O", 0.4978, 0.4748, 0.0248], ["O", 0.7418, 0.9827, 0.9227], ["O", 0.4227, 0.8437, 0.5823], ["O", 0.8603, 0.229, 0.7314], ["O", 0.7621, 0.9038, 0.0993], ["O", 0.1866, 0.0828, 0.2593], ["O", 0.8215, 0.9528, 0.4307], ["O", 0.1079, 0.6385, 0.932], ["O", 0.5011, 0.2343, 0.6838], ["O", 0.0192, 0.0683, 0.8307], ["O", 0.3109, 0.169, 0.826], ["B", 0.6956, 0.9329, 0.0121], ["B", 0.0925, 0.1265, 0.3023], ["O", 0.0368, 0.4802, 0.2141], ["O", 0.1889, 0.295, 0.146], ["O", 0.619, 0.0675, 0.7922], ["O", 0.3861, 0.5162, 0.686], ["B", 0.4811, 0.9459, 0.0008], ["O", 0.509, 0.2525, 0.9094], ["B", 0.7329, 0.3366, 0.1548], ["B", 0.3482, 0.776, 0.5335], ["Nb", 0.2766, 0.0096, 0.1553], ["B", 0.0574, 0.2598, 0.5587], ["O", 0.9813, 0.5183, 0.4045], ["O", 0.8012, 0.0151, 0.7409], ["O", 0.5635, 0.271, 0.501], ["O", 0.2562, 0.4786, 0.5126], ["B", 0.4889, 0.2296, 0.5714], ["O", 0.96, 0.9315, 0.1382], ["O", 0.1403, 0.4161, 0.3682], ["Nb", 0.0453, 0.8191, 0.2156], ["B", 0.3514, 0.0912, 0.5821], ["O", 0.326, 0.7899, 0.7703]]}, "structure_after_r2scan": {"lattice_angstrom": [[11.418, 0.447, -0.257], [0.447, 12.168, 0.337], [-0.257, 0.337, 12.322]], "sites_fractional": [["B", 0.0474, 0.5857, 0.8438], ["O", 0.3811, 0.0423, 0.6765], ["O", 0.5333, 0.4688, 0.8051], ["O", 0.8027, 0.4338, 0.1736], ["O", 0.7919, 0.5929, 0.3367], ["O", 0.4359, 0.0186, 0.1972], ["B", 0.5131, 0.4548, 0.3384], ["B", 0.0849, 0.2677, 0.1667], ["O", 0.4793, 0.5427, 0.2651], ["Nb", 0.4776, 0.145, 0.799], ["O", 0.0559, 0.4367, 0.9946], ["O", 0.565, 0.8579, 0.9547], ["Nb", 0.0786, 0.5571, 0.0856], ["Nb", 0.7153, 0.542, 0.624], ["O", 0.3827, 0.6067, 0.8498], ["O", 0.9021, 0.6008, 0.0446], ["O", 0.0897, 0.1887, 0.6872], ["Nb", 0.2429, 0.9361, 0.6776], ["O", 0.0486, 0.2214, 0.2624], ["O", 0.7984, 0.2883, 0.4447], ["B", 0.8386, 0.0492, 0.4681], ["B", 0.7789, 0.3086, 0.7435], ["O", 0.0585, 0.8515, 0.3472], ["O", 0.8295, 0.5798, 0.5262], ["B", 0.3514, 0.7814, 0.0357], ["B", 0.0478, 0.3275, 0.9866], ["O", 0.4528, 0.4472, 0.4328], ["O", 0.8932, 0.1245, 0.5346], ["O", 0.4542, 0.0342, 0.9198], ["O", 0.4047, 0.6943, 0.094], ["O", 0.7261, 0.6239, 0.7414], ["O", 0.1411, 0.5683, 0.7802], ["O", 0.0687, 0.0721, 0.389], ["O", 0.0617, 0.9719, 0.636], ["Nb", 0.1682, 0.148, 0.8525], ["Nb", 0.797, 0.617, 0.8982], ["O", 0.2585, 0.7698, 0.9657], ["O", 0.2158, 0.0967, 0.0041], ["O", 0.1912, 0.8327, 0.5278], ["B", 0.8869, 0.2409, 0.506], ["B", 0.8351, 0.8469, 0.1273], ["O", 0.7349, 0.3185, 0.8426], ["Nb", 0.9402, 0.0811, 0.7117], ["O", 0.5412, 0.164, 0.2741], ["O", 0.7069, 0.5109, 0.9411], ["O", 0.0806, 0.2754, 0.8975], ["Nb", 0.4114, 0.5328, 0.1229], ["B", 0.7205, 0.9998, 0.8043], ["O", 0.7428, 0.7567, 0.9224], ["O", 0.2427, 0.5411, 0.0762], ["B", 0.4563, 0.1275, 0.2137], ["B", 0.4375, 0.5359, 0.7799], ["Nb", 0.3942, 0.5524, 0.5277], ["Nb", 0.0646, 0.9431, 0.4733], ["O", 0.0121, 0.2692, 0.0771], ["B", 0.868, 0.5688, 0.4217], ["O", 0.7527, 0.3927, 0.6641], ["O", 0.1845, 0.899, 0.1486], ["Nb", 0.8004, 0.5924, 0.1794], ["B", 0.1829, 0.405, 0.4908], ["B", 0.3112, 0.2992, 0.1692], ["O", 0.6874, 0.3251, 0.0623], ["B", 0.0505, 0.4773, 0.3403], ["O", 0.1, 0.6933, 0.1607], ["O", 0.9814, 0.2928, 0.5406], ["O", 0.3637, 0.1932, 0.1564], ["O", 0.3474, 0.7009, 0.4837], ["O", 0.6619, 0.6328, 0.1307], ["O", 0.7601, 0.2507, 0.2322], ["O", 0.3949, 0.1569, 0.5108], ["O", 0.3742, 0.3848, 0.1852], ["O", 0.1773, 0.3247, 0.5731], ["O", 0.2408, 0.0355, 0.5401], ["O", 0.7475, 0.0799, 0.4018], ["O", 0.3833, 0.8934, 0.0363], ["O", 0.6018, 0.381, 0.3211], ["Nb", 0.2312, 0.68, 0.8475], ["O", 0.5675, 0.5712, 0.5602], ["O", 0.8764, 0.7548, 0.1945], ["Nb", 0.6672, 0.2298, 0.3571], ["Nb", 0.6121, 0.376, 0.93], ["O", 0.2214, 0.9963, 0.8085], ["O", 0.9363, 0.565, 0.8224], ["O", 0.4953, 0.4673, 0.02], ["O", 0.7412, 0.9482, 0.9011], ["O", 0.3698, 0.8329, 0.6211], ["O", 0.8489, 0.2183, 0.721], ["O", 0.7301, 0.8611, 0.0775], ["O", 0.1984, 0.08, 0.2452], ["O", 0.8993, 0.945, 0.4773], ["O", 0.0816, 0.6486, 0.9323], ["O", 0.4894, 0.2299, 0.6631], ["O", 0.0115, 0.0688, 0.8443], ["O", 0.3057, 0.2, 0.813], ["B", 0.6926, 0.8604, 0.964], ["B", 0.1069, 0.1257, 0.2985], ["O", 0.0377, 0.4961, 0.2282], ["O", 0.1915, 0.31, 0.1593], ["O", 0.6205, 0.0634, 0.7709], ["O", 0.383, 0.5391, 0.6781], ["B", 0.4756, 0.9313, 0.9671], ["O", 0.522, 0.2522, 0.8923], ["B", 0.7522, 0.3379, 0.1577], ["B", 0.3074, 0.7868, 0.5427], ["Nb", 0.2809, 0.0193, 0.1283], ["B", 0.0837, 0.2668, 0.6012], ["O", 0.9841, 0.5342, 0.4122], ["O", 0.8123, 0.9975, 0.73], ["O", 0.5785, 0.2284, 0.4903], ["O", 0.2469, 0.4923, 0.5107], ["B", 0.4909, 0.2076, 0.5547], ["O", 0.9261, 0.9199, 0.1204], ["O", 0.1342, 0.4009, 0.3867], ["Nb", 0.0478, 0.8311, 0.1982], ["B", 0.3421, 0.083, 0.573], ["O", 0.2007, 0.79, 0.7436]]}, "run_times": ["r²SCAN and HSE06 on the channel's crystal in our DFT code (8 atoms): 296 s on 16 vCPUs (Intel Xeon).", "melt, quench and vibrations of the glass with PET-MAD, 6 runs (116 atoms): 2,376 to 4,167 s each on 4 vCPUs (AMD EPYC).", "r²SCAN relaxation of the glass in our DFT code, 6 runs (116 atoms): 283 to 1,138 s each on 16 vCPUs (AMD EPYC, Intel Xeon).", "levels of the glass in our DFT code, once with HSE06 and twice with dielectric-dependent PBE0, 6 runs (116 atoms): 295 to 1,042 s each on 16 vCPUs (AMD EPYC, Intel Xeon).", "melt and quench of the insulator on the channel with PET-MAD, 10 runs (280 atoms): 1,260 to 12,471 s each on 16 vCPUs (AMD EPYC).", "r²SCAN relaxation of the stack in our DFT code, 10 runs (280 atoms): 520 to 901 s each on 16 vCPUs (AMD EPYC, Intel Xeon)."]}